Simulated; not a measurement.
{"series": "Core levels after adsorption of WOCl4 on bare silicides and aluminides", "what_changes": "the compound", "about": "These values are gathered from the members' own records, and the series may have further members that aren't given here. A pair of members is compared in the methods that have both. The methods disagree on it if two put it in opposite orders, each by more than any stated margin, and it's otherwise too close to tell if one is within that margin. Signs are counted likewise. A percentage is null where the mean size is within the margin. Agreement between methods doesn't show that they're right.", "quantities": [{"quantity": "W 4f7/2 binding energy from the Fermi level, in eV", "methods_and_checks": ["Plane-wave PAW DFT in VASP 6.6.1, as the difference of total energies with and without a core hole, corrected on a surface for the hole's periodic images. Each functional takes the same structure, which r²SCAN+rVV10 in our DFT code relaxed, mostly from a learned potential's proposal. Each element's binding energies are tied to one measured line, so the functionals' agreement on their size shows little, and it's their changes between members that test them. The runs have a frozen core, and on our test molecules r²SCAN's 2p shifts of Al, Si, P and S were on average 6 to 7% larger than all-electron PySCF's, by up to 0.6 eV, and some metals' were off by as large a share or more. A small shift whose initial- and final-state parts nearly cancel can be off by a larger one. A member with unlike atoms of an element gives the sort that its note names. Unless the quantity names an element, that atom can be of another element from one member to the next, as the one that binds comes first. Outside metals each face has its own zero, its vacuum level, so a change of binding energy between faces includes that of their potentials, and spectra wouldn't show it as it stands. Members can differ in their site and coverage, and their own records have the known errors."], "members": [{"member": "bare CoSi₂(111), ending in a Si–Co–Si trilayer", "note": "4f7/2 of W in WOCl4, bonded to O and 4 Cl, and to Si and Co of the surface; its own record has a doubt; its sort is unchecked against measurements", "r²SCAN": 32.41, "RPBE": 32.32, "PBEsol": 32.3}, {"member": "bare NiSi(010), in the setting Pnma, whose b is the shortest axis", "note": "4f7/2 of W in WOCl4, bonded to O and 4 Cl, and to Si and Ni of the surface; its sort is unchecked against measurements", "r²SCAN": 32.66, "RPBE": 32.57, "PBEsol": 32.54}, {"member": "bare NiAl(110)", "note": "4f7/2 of W in WOCl4, bonded to O and 4 Cl, and to Ni of the surface; its own record has a doubt; its sort is unchecked against measurements", "r²SCAN": 32.87, "RPBE": 32.76, "PBEsol": 32.74}, {"member": "bare RuAl(110)", "note": "4f7/2 of W in WOCl4, bonded to O and 4 Cl, and to 2 Ru of the surface; its sort is unchecked against measurements", "r²SCAN": 32.92, "RPBE": 32.8, "PBEsol": 32.77}], "agreement": {"margin": 0.1, "all methods": {"on_each_member's_sign": {"agree": 4, "disagree": 0}, "on_each_pair's_order": {"agree": 5, "disagree": 0, "too_close_to_tell": 1}}, "RPBE against r²SCAN": {"on_each_member's_sign": {"agree": 4, "disagree": 0}, "on_each_pair's_order": {"agree": 5, "disagree": 0, "too_close_to_tell": 1}, "mean_difference": -0.102, "mean_absolute_difference_as_percent_of_the_mean_size": 0.3, "mean_absolute_difference_in_changes_between_members_as_percent_of_their_mean_size": 6.3}, "PBEsol against r²SCAN": {"on_each_member's_sign": {"agree": 4, "disagree": 0}, "on_each_pair's_order": {"agree": 5, "disagree": 0, "too_close_to_tell": 1}, "mean_difference": -0.127, "mean_absolute_difference_as_percent_of_the_mean_size": 0.4, "mean_absolute_difference_in_changes_between_members_as_percent_of_their_mean_size": 7.5}}}, {"quantity": "shift from free WOCl4's W bonded to O and 4 Cl, in eV", "methods_and_checks": ["Plane-wave PAW DFT in VASP 6.6.1, as the difference of total energies with and without a core hole, corrected on a surface for the hole's periodic images. Each functional takes the same structure, which r²SCAN+rVV10 in our DFT code relaxed, mostly from a learned potential's proposal. Each element's binding energies are tied to one measured line, so the functionals' agreement on their size shows little, and it's their changes between members that test them. The runs have a frozen core, and on our test molecules r²SCAN's 2p shifts of Al, Si, P and S were on average 6 to 7% larger than all-electron PySCF's, by up to 0.6 eV, and some metals' were off by as large a share or more. A small shift whose initial- and final-state parts nearly cancel can be off by a larger one. A member with unlike atoms of an element gives the sort that its note names. Unless the quantity names an element, that atom can be of another element from one member to the next, as the one that binds comes first. Outside metals each face has its own zero, its vacuum level, so a change of binding energy between faces includes that of their potentials, and spectra wouldn't show it as it stands. Members can differ in their site and coverage, and their own records have the known errors."], "members": [{"member": "bare CoSi₂(111), ending in a Si–Co–Si trilayer", "note": "4f7/2 of W in WOCl4, bonded to O and 4 Cl, and to Si and Co of the surface; counted from free WOCl4's W bonded to O and 4 Cl; its own record has a doubt; its sort is unchecked against measurements", "r²SCAN": -5.18, "RPBE": -5.03, "PBEsol": -4.92}, {"member": "bare NiSi(010), in the setting Pnma, whose b is the shortest axis", "note": "4f7/2 of W in WOCl4, bonded to O and 4 Cl, and to Si and Ni of the surface; counted from free WOCl4's W bonded to O and 4 Cl; its sort is unchecked against measurements", "r²SCAN": -5.51, "RPBE": -5.3, "PBEsol": -5.14}, {"member": "bare NiAl(110)", "note": "4f7/2 of W in WOCl4, bonded to O and 4 Cl, and to Ni of the surface; counted from free WOCl4's W bonded to O and 4 Cl; its own record has a doubt; its sort is unchecked against measurements", "r²SCAN": -5.19, "RPBE": -5.04, "PBEsol": -4.86}, {"member": "bare RuAl(110)", "note": "4f7/2 of W in WOCl4, bonded to O and 4 Cl, and to 2 Ru of the surface; counted from free WOCl4's W bonded to O and 4 Cl; its sort is unchecked against measurements", "r²SCAN": -5.22, "RPBE": -5.03, "PBEsol": -4.84}], "agreement": {"margin": 0.1, "all methods": {"on_each_member's_sign": {"agree": 4, "disagree": 0}, "on_each_pair's_order": {"agree": 3, "disagree": 0, "too_close_to_tell": 3}}, "RPBE against r²SCAN": {"on_each_member's_sign": {"agree": 4, "disagree": 0}, "on_each_pair's_order": {"agree": 3, "disagree": 0, "too_close_to_tell": 3}, "mean_difference": 0.175, "mean_absolute_difference_as_percent_of_the_mean_size": 3.3, "mean_absolute_difference_in_changes_between_members_as_percent_of_their_mean_size": 21.6}, "PBEsol against r²SCAN": {"on_each_member's_sign": {"agree": 4, "disagree": 0}, "on_each_pair's_order": {"agree": 3, "disagree": 0, "too_close_to_tell": 3}, "mean_difference": 0.335, "mean_absolute_difference_as_percent_of_the_mean_size": 6.4, "mean_absolute_difference_in_changes_between_members_as_percent_of_their_mean_size": 39.2}}}, {"quantity": "Cl 2p3/2 binding energy from the Fermi level, in eV", "methods_and_checks": ["Plane-wave PAW DFT in VASP 6.6.1, as the difference of total energies with and without a core hole, corrected on a surface for the hole's periodic images. Each functional takes the same structure, which r²SCAN+rVV10 in our DFT code relaxed, mostly from a learned potential's proposal. Each element's binding energies are tied to one measured line, so the functionals' agreement on their size shows little, and it's their changes between members that test them. The runs have a frozen core, and on our test molecules r²SCAN's 2p shifts of Al, Si, P and S were on average 6 to 7% larger than all-electron PySCF's, by up to 0.6 eV, and some metals' were off by as large a share or more. A small shift whose initial- and final-state parts nearly cancel can be off by a larger one. A member with unlike atoms of an element gives the sort that its note names. Unless the quantity names an element, that atom can be of another element from one member to the next, as the one that binds comes first. Outside metals each face has its own zero, its vacuum level, so a change of binding energy between faces includes that of their potentials, and spectra wouldn't show it as it stands. Members can differ in their site and coverage, and their own records have the known errors."], "members": [{"member": "bare CoSi₂(111), ending in a Si–Co–Si trilayer", "note": "2p3/2 of Cl in WOCl4, bonded to W, and to Co and Si of the surface; its own record has a doubt; its sort is unchecked against measurements", "r²SCAN": 198.49, "RPBE": 198.53, "PBEsol": 198.6}, {"member": "bare NiSi(010), in the setting Pnma, whose b is the shortest axis", "note": "2p3/2 of Cl in WOCl4, bonded to W, and to Si of the surface; its sort is unchecked against measurements", "r²SCAN": 199.15, "RPBE": 199.16, "PBEsol": 199.19}, {"member": "bare NiAl(110)", "note": "2p3/2 of Cl in WOCl4, bonded to W, and to Al of the surface; the mean of 1 at 198.36 and 2 at 198.92 in r²SCAN; its own record has a doubt; its sort is unchecked against measurements", "r²SCAN": 198.73, "RPBE": 198.78, "PBEsol": 198.82}, {"member": "bare RuAl(110)", "note": "2p3/2 of Cl in WOCl4, bonded to W, and to Al and Ru of the surface; its sort is unchecked against measurements", "r²SCAN": 198.51, "RPBE": 198.58, "PBEsol": 198.64}], "agreement": {"margin": 0.1, "all methods": {"on_each_member's_sign": {"agree": 4, "disagree": 0}, "on_each_pair's_order": {"agree": 5, "disagree": 0, "too_close_to_tell": 1}}, "RPBE against r²SCAN": {"on_each_member's_sign": {"agree": 4, "disagree": 0}, "on_each_pair's_order": {"agree": 5, "disagree": 0, "too_close_to_tell": 1}, "mean_difference": 0.0425, "mean_absolute_difference_as_percent_of_the_mean_size": 0.0, "mean_absolute_difference_in_changes_between_members_as_percent_of_their_mean_size": 8.6}, "PBEsol against r²SCAN": {"on_each_member's_sign": {"agree": 4, "disagree": 0}, "on_each_pair's_order": {"agree": 5, "disagree": 0, "too_close_to_tell": 1}, "mean_difference": 0.0925, "mean_absolute_difference_as_percent_of_the_mean_size": 0.0, "mean_absolute_difference_in_changes_between_members_as_percent_of_their_mean_size": 13.2}}}, {"quantity": "shift from free WOCl4's Cl bonded to W, in eV", "methods_and_checks": ["Plane-wave PAW DFT in VASP 6.6.1, as the difference of total energies with and without a core hole, corrected on a surface for the hole's periodic images. Each functional takes the same structure, which r²SCAN+rVV10 in our DFT code relaxed, mostly from a learned potential's proposal. Each element's binding energies are tied to one measured line, so the functionals' agreement on their size shows little, and it's their changes between members that test them. The runs have a frozen core, and on our test molecules r²SCAN's 2p shifts of Al, Si, P and S were on average 6 to 7% larger than all-electron PySCF's, by up to 0.6 eV, and some metals' were off by as large a share or more. A small shift whose initial- and final-state parts nearly cancel can be off by a larger one. A member with unlike atoms of an element gives the sort that its note names. Unless the quantity names an element, that atom can be of another element from one member to the next, as the one that binds comes first. Outside metals each face has its own zero, its vacuum level, so a change of binding energy between faces includes that of their potentials, and spectra wouldn't show it as it stands. Members can differ in their site and coverage, and their own records have the known errors."], "members": [{"member": "bare CoSi₂(111), ending in a Si–Co–Si trilayer", "note": "2p3/2 of Cl in WOCl4, bonded to W, and to Co and Si of the surface; counted from free WOCl4's Cl bonded to W; its own record has a doubt; its sort is unchecked against measurements", "r²SCAN": -2.23, "RPBE": -2.32, "PBEsol": -2.22}, {"member": "bare NiSi(010), in the setting Pnma, whose b is the shortest axis", "note": "2p3/2 of Cl in WOCl4, bonded to W, and to Si of the surface; counted from free WOCl4's Cl bonded to W; its sort is unchecked against measurements", "r²SCAN": -2.14, "RPBE": -2.21, "PBEsol": -2.1}, {"member": "bare NiAl(110)", "note": "2p3/2 of Cl in WOCl4, bonded to W, and to Al of the surface; the mean of 1 at -2.83 and 2 at -2.26 in r²SCAN; counted from free WOCl4's Cl bonded to W; its own record has a doubt; its sort is unchecked against measurements", "r²SCAN": -2.45, "RPBE": -2.51, "PBEsol": -2.39}, {"member": "bare RuAl(110)", "note": "2p3/2 of Cl in WOCl4, bonded to W, and to Al and Ru of the surface; counted from free WOCl4's Cl bonded to W; its sort is unchecked against measurements", "r²SCAN": -2.75, "RPBE": -2.74, "PBEsol": -2.58}], "agreement": {"margin": 0.1, "all methods": {"on_each_member's_sign": {"agree": 4, "disagree": 0}, "on_each_pair's_order": {"agree": 5, "disagree": 0, "too_close_to_tell": 1}}, "RPBE against r²SCAN": {"on_each_member's_sign": {"agree": 4, "disagree": 0}, "on_each_pair's_order": {"agree": 5, "disagree": 0, "too_close_to_tell": 1}, "mean_difference": -0.0525, "mean_absolute_difference_as_percent_of_the_mean_size": 2.4, "mean_absolute_difference_in_changes_between_members_as_percent_of_their_mean_size": 15.1}, "PBEsol against r²SCAN": {"on_each_member's_sign": {"agree": 4, "disagree": 0}, "on_each_pair's_order": {"agree": 5, "disagree": 0, "too_close_to_tell": 1}, "mean_difference": 0.07, "mean_absolute_difference_as_percent_of_the_mean_size": 2.9, "mean_absolute_difference_in_changes_between_members_as_percent_of_their_mean_size": 24.4}}}, {"quantity": "O 1s binding energy from the Fermi level, in eV", "methods_and_checks": ["Plane-wave PAW DFT in VASP 6.6.1, as the difference of total energies with and without a core hole, corrected on a surface for the hole's periodic images. Each functional takes the same structure, which r²SCAN+rVV10 in our DFT code relaxed, mostly from a learned potential's proposal. Each element's binding energies are tied to one measured line, so the functionals' agreement on their size shows little, and it's their changes between members that test them. The runs have a frozen core, and on our test molecules r²SCAN's 2p shifts of Al, Si, P and S were on average 6 to 7% larger than all-electron PySCF's, by up to 0.6 eV, and some metals' were off by as large a share or more. A small shift whose initial- and final-state parts nearly cancel can be off by a larger one. A member with unlike atoms of an element gives the sort that its note names. Unless the quantity names an element, that atom can be of another element from one member to the next, as the one that binds comes first. Outside metals each face has its own zero, its vacuum level, so a change of binding energy between faces includes that of their potentials, and spectra wouldn't show it as it stands. Members can differ in their site and coverage, and their own records have the known errors."], "members": [{"member": "bare CoSi₂(111), ending in a Si–Co–Si trilayer", "note": "1s of O in WOCl4, bonded to W, and to Si of the surface; its own record has a doubt; its sort is unchecked against measurements", "r²SCAN": 530.86, "RPBE": 530.85, "PBEsol": 531.0}, {"member": "bare NiSi(010), in the setting Pnma, whose b is the shortest axis", "note": "1s of O in WOCl4, bonded to W, and to Si of the surface; its sort is unchecked against measurements", "r²SCAN": 531.01, "RPBE": 530.99, "PBEsol": 531.16}, {"member": "bare NiAl(110)", "note": "1s of O in WOCl4, bonded to W, and to Al of the surface; its own record has a doubt; its sort is unchecked against measurements", "r²SCAN": 530.49, "RPBE": 530.68, "PBEsol": 530.91}, {"member": "bare RuAl(110)", "note": "1s of O in WOCl4, bonded to W, and to Al and Ru of the surface; its sort is unchecked against measurements", "r²SCAN": 530.79, "RPBE": 530.81, "PBEsol": 531.01}], "agreement": {"margin": 0.1, "all methods": {"on_each_member's_sign": {"agree": 4, "disagree": 0}, "on_each_pair's_order": {"agree": 3, "disagree": 0, "too_close_to_tell": 3}}, "RPBE against r²SCAN": {"on_each_member's_sign": {"agree": 4, "disagree": 0}, "on_each_pair's_order": {"agree": 5, "disagree": 0, "too_close_to_tell": 1}, "mean_difference": 0.045, "mean_absolute_difference_as_percent_of_the_mean_size": 0.0, "mean_absolute_difference_in_changes_between_members_as_percent_of_their_mean_size": 40.5}, "PBEsol against r²SCAN": {"on_each_member's_sign": {"agree": 4, "disagree": 0}, "on_each_pair's_order": {"agree": 3, "disagree": 0, "too_close_to_tell": 3}, "mean_difference": 0.232, "mean_absolute_difference_as_percent_of_the_mean_size": 0.0, "mean_absolute_difference_in_changes_between_members_as_percent_of_their_mean_size": 55.8}}}, {"quantity": "shift from free WOCl4's O bonded to W, in eV", "methods_and_checks": ["Plane-wave PAW DFT in VASP 6.6.1, as the difference of total energies with and without a core hole, corrected on a surface for the hole's periodic images. Each functional takes the same structure, which r²SCAN+rVV10 in our DFT code relaxed, mostly from a learned potential's proposal. Each element's binding energies are tied to one measured line, so the functionals' agreement on their size shows little, and it's their changes between members that test them. The runs have a frozen core, and on our test molecules r²SCAN's 2p shifts of Al, Si, P and S were on average 6 to 7% larger than all-electron PySCF's, by up to 0.6 eV, and some metals' were off by as large a share or more. A small shift whose initial- and final-state parts nearly cancel can be off by a larger one. A member with unlike atoms of an element gives the sort that its note names. Unless the quantity names an element, that atom can be of another element from one member to the next, as the one that binds comes first. Outside metals each face has its own zero, its vacuum level, so a change of binding energy between faces includes that of their potentials, and spectra wouldn't show it as it stands. Members can differ in their site and coverage, and their own records have the known errors."], "members": [{"member": "bare CoSi₂(111), ending in a Si–Co–Si trilayer", "note": "1s of O in WOCl4, bonded to W, and to Si of the surface; counted from free WOCl4's O bonded to W; its own record has a doubt; its sort is unchecked against measurements", "r²SCAN": -2.7, "RPBE": -2.76, "PBEsol": -2.67}, {"member": "bare NiSi(010), in the setting Pnma, whose b is the shortest axis", "note": "1s of O in WOCl4, bonded to W, and to Si of the surface; counted from free WOCl4's O bonded to W; its sort is unchecked against measurements", "r²SCAN": -3.12, "RPBE": -3.14, "PBEsol": -2.98}, {"member": "bare NiAl(110)", "note": "1s of O in WOCl4, bonded to W, and to Al of the surface; counted from free WOCl4's O bonded to W; its own record has a doubt; its sort is unchecked against measurements", "r²SCAN": -3.53, "RPBE": -3.37, "PBEsol": -3.15}, {"member": "bare RuAl(110)", "note": "1s of O in WOCl4, bonded to W, and to Al and Ru of the surface; counted from free WOCl4's O bonded to W; its sort is unchecked against measurements", "r²SCAN": -3.31, "RPBE": -3.27, "PBEsol": -3.06}], "agreement": {"margin": 0.1, "all methods": {"on_each_member's_sign": {"agree": 4, "disagree": 0}, "on_each_pair's_order": {"agree": 4, "disagree": 0, "too_close_to_tell": 2}}, "RPBE against r²SCAN": {"on_each_member's_sign": {"agree": 4, "disagree": 0}, "on_each_pair's_order": {"agree": 5, "disagree": 0, "too_close_to_tell": 1}, "mean_difference": 0.03, "mean_absolute_difference_as_percent_of_the_mean_size": 2.2, "mean_absolute_difference_in_changes_between_members_as_percent_of_their_mean_size": 26.9}, "PBEsol against r²SCAN": {"on_each_member's_sign": {"agree": 4, "disagree": 0}, "on_each_pair's_order": {"agree": 4, "disagree": 0, "too_close_to_tell": 2}, "mean_difference": 0.2, "mean_absolute_difference_as_percent_of_the_mean_size": 6.3, "mean_absolute_difference_in_changes_between_members_as_percent_of_their_mean_size": 43.3}}}, {"quantity": "shift from the substrate's own line, of a surface atom that the species has changed, in eV", "methods_and_checks": ["Plane-wave PAW DFT in VASP 6.6.1, as the difference of total energies with and without a core hole, corrected on a surface for the hole's periodic images. Each functional takes the same structure, which r²SCAN+rVV10 in our DFT code relaxed, mostly from a learned potential's proposal. Each element's binding energies are tied to one measured line, so the functionals' agreement on their size shows little, and it's their changes between members that test them. The runs have a frozen core, and on our test molecules r²SCAN's 2p shifts of Al, Si, P and S were on average 6 to 7% larger than all-electron PySCF's, by up to 0.6 eV, and some metals' were off by as large a share or more. A small shift whose initial- and final-state parts nearly cancel can be off by a larger one. A member with unlike atoms of an element gives the sort that its note names. Unless the quantity names an element, that atom can be of another element from one member to the next, as the one that binds comes first. Outside metals each face has its own zero, its vacuum level, so a change of binding energy between faces includes that of their potentials, and spectra wouldn't show it as it stands. Members can differ in their site and coverage, and their own records have the known errors."], "members": [{"member": "bare CoSi₂(111), ending in a Si–Co–Si trilayer", "note": "2p3/2 of surface Si bonded to 3 Co and 2 Si, and to Cl of the species; its own record has a doubt; its sort is unchecked against measurements", "r²SCAN": -0.02, "RPBE": -0.04, "PBEsol": -0.01}, {"member": "bare NiSi(010), in the setting Pnma, whose b is the shortest axis", "note": "2p3/2 of surface Ni bonded to 4 Si, and to Cl and W of the species; its sort is unchecked against measurements", "r²SCAN": -0.72, "RPBE": -0.7, "PBEsol": -0.69}, {"member": "bare NiAl(110)", "note": "2p3/2 of surface Ni bonded to 6 Al and 4 Ni, and to W of the species; its own record has a doubt; its sort is unchecked against measurements", "r²SCAN": 0.19, "RPBE": 0.15, "PBEsol": 0.14}, {"member": "bare RuAl(110)", "note": "3d5/2 of surface Ru bonded to 6 Al and 4 Ru, and to O of the species; its sort is unchecked against measurements", "r²SCAN": 0.03, "RPBE": 0.02, "PBEsol": 0.04}], "agreement": {"margin": 0.1, "all methods": {"on_each_member's_sign": {"agree": 2, "disagree": 0, "too_close_to_tell": 2}, "on_each_pair's_order": {"agree": 4, "disagree": 0, "too_close_to_tell": 2}}, "RPBE against r²SCAN": {"on_each_member's_sign": {"agree": 2, "disagree": 0, "too_close_to_tell": 2}, "on_each_pair's_order": {"agree": 5, "disagree": 0, "too_close_to_tell": 1}, "mean_difference": -0.0125, "mean_absolute_difference_as_percent_of_the_mean_size": 9.4, "mean_absolute_difference_in_changes_between_members_as_percent_of_their_mean_size": 6.8}, "PBEsol against r²SCAN": {"on_each_member's_sign": {"agree": 2, "disagree": 0, "too_close_to_tell": 2}, "on_each_pair's_order": {"agree": 4, "disagree": 0, "too_close_to_tell": 2}, "mean_difference": 0.0, "mean_absolute_difference_as_percent_of_the_mean_size": 10.4, "mean_absolute_difference_in_changes_between_members_as_percent_of_their_mean_size": 8.6}}}]}